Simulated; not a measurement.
{"formula": "GdScO3", "space_group": "Pnma", "property": "the electronic and static permittivities, Born charges and optical vibrations at Γ", "method": {"name": "the dielectric response, starting from the crystal as relaxed in PBEsol", "program": "our DFT code", "run_in": "PBEsol", "as_run": ["Our DFT code calculated the response to a field and the vibrations at Γ by perturbation theory in PBEsol, for the relaxed crystal, in its magnetic order."], "by_quantity": ["birefringence: PBEsol, of the electrons alone, at long wavelengths; in size", "refractive index: PBEsol, of the electrons alone, at long wavelengths"], "in_general": "Perturbation theory gives the electronic permittivity and, except in most magnets, the Born charges. Where it can't take the ground state's functional, another stands in. Harmonic vibrations give the ions' part. Against measurements, r²SCAN's electronic permittivity was typically 5% off (HSE06's 2%), at worst 31% high or 66% low, and the top frequency 3%. Across 120 crystals, r²SCAN's static permittivity was typically 4% off below 20, and 21% above. Our DFT code gives the electrons' response and force constants. A repeat uses VASP. Our own scripts take slopes where runs give only forces or Berry phases, impose symmetry and sum rules, find the modes, and apply Gonze and Lee's formulas."}, "notes": ["Our DFT code calculated the response to a field and the vibrations at Γ by perturbation theory in PBEsol, for the relaxed crystal, in its magnetic order."], "structure": {"cell": {"a": 5.717, "b": 7.899, "c": 5.446}, "sites": [["Gd", "4c", 0.0611, 0.25, 0.4812], ["Sc", "4a", 0, 0, 0], ["O", "4c", 0.4489, 0.25, 0.6235], ["O", "8d", 0.1955, 0.5647, 0.6932]], "relaxed_in": "PBEsol", "starting_structure": "a measured one from the Crystallography Open Database"}, "values": {"electronic_permittivity": 5.06, "static_permittivity": 28.3, "refractive_index": 2.249, "birefringence": 0.063, "lowest_optical_vibration_at_Γ_in_cm⁻¹": 81, "highest_vibration_at_Γ_without_the_longitudinal_shift_in_cm⁻¹": 654, "highest_vibration_at_Γ_with_the_longitudinal_shift_in_cm⁻¹": 664}, "notes_on_the_results": {"notes": ["Electronic permittivity ε∞, with the ions held: 5.14 along a, 4.88 along b and 5.16 along c, with a mean of 5.06. Well below the gap and above the vibrations, the mean gives a refractive index of 2.249, and the birefringence is 0.063.", "Born charges in e, as means over directions: Gd +3.96 (principal values +3.57, +3.95 and +4.35), Sc +4.07, O1 −2.70 (principal values −3.07, −3.05 and −1.98), O2 −2.66 (principal values −3.29, −2.55 and −2.15).", "Static permittivity, with the ions free and the cell held: 24.3 along a, 32.0 along b and 28.6 along c, with a mean of 28.3. Of the 23.3 that the ions add to the mean, 5.74 comes from the vibration at 120 cm⁻¹ (kinetic energy 70% O, 19% Gd and 11% Sc), 4.05 from that at 162 cm⁻¹ (57% O, 28% Gd and 15% Sc) and 2.17 from that at 190 cm⁻¹ (43% O, 32% Gd and 24% Sc). The lowest vibration that adds 0.1 or more is at 95 cm⁻¹ (82% Gd and 12% Sc), and adds 0.31. The polar vibrations' mean frequency, weighted by what each adds and taken over inverse squares, is 172 cm⁻¹.", "Optical vibrations at Γ, without the longitudinal shift, run from 81 to 654 cm⁻¹, and number 57. The lowest one's kinetic energy is 74% Gd and 19% O, and the highest one's 100% O. With the field that a long polar wave brings, the highest frequency in any direction is 664 cm⁻¹, and that vibration's kinetic energy is 76% O and 20% Sc."]}, "run_times": {"this_calculation": ["Our DFT code, PBEsol DFPT Γ-point phonons, permittivity and Born charges with their ground state (20 atoms, 36 k-points, 144-point k-mesh for the field's response in a reduced basis, spin-polarised): 6.7 min on 16 vCPUs (AMD EPYC)."]}}